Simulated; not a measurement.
{"formula": "Ac2CuSbS5", "space_group": "Cmc2_1", "property": "orbital make-up of the electronic states", "method": {"name": "r²SCAN, with Löwdin's projections of the states", "program": "our DFT code", "known_error": "In our tests on 61 crystals, our DFT code and VASP agreed within 0.05 eV on a centre and 1 point on a share nine times in ten, but another choice of orbitals often changes a share by 10 to 60% of itself, and typically moves a centre by 0.1 eV, or by 0.3 for an early metal's d and 0.7 for a metal's p."}, "notes": ["Our DFT code projects the states on free atoms' orbitals, made orthogonal by Löwdin's method, and our own script averages over energy, so counts and shares are approximate.", "A shell's centre is the mean energy of the middle 80% of its filled states, over all its element's atoms, and its marks are the means around their 10% and 90% points. Its count includes its share of the bonds, so a formally empty shell has one too.", "Energies are from the valence-band top, and states are counted down to −12 eV, or −17 for Ac 6d, Sb 5s, Sb 5p and S 3p. A shell may have gaps between its marks, so its centre is a mean and needn't be a level. Weight in a distant band can pull a mark far out, and the centre too.", "The shares of the highest filled and the lowest empty state are means over any states that are degenerate with them. Those within 0.3 eV can differ, since a flatter band nearby can outweigh that state.", "The rest of the states lies in shells that aren't named, such as most elements' outer s, or in no orbital, as between the atoms. Most metals' empty p shells aren't projected on, so their neighbours' counts and shares take in part of that weight.", "The d shell of Ac is wide enough to take in part of the neighbours' states, so its weight in the filled states can be too high.", "The f shell of Ac is empty in the free atom, so its count is mixed in from other states, and its weight in the filled states depends much on the projection.", "r²SCAN puts the empty f levels of Ac too low, so their share of the lowest empty states can be too high.", "These states are calculated without spin–orbit coupling, which would split Sb 5p.", "The remaining notes are on the crystal's structure and ground state.", "r²SCAN puts Cu's and Ag's filled d levels too high, so such a compound's gap is typically 0.6 to 1.1 eV too narrow, and can close."], "structure": {"cell": {"a": 4.078, "b": 17.301, "c": 12.115}, "sites": [["Cu", "4a", 0, 0.0001, 0], ["Ac", "4a", 0, 0.3774, 0.1679], ["Ac", "4a", 0, 0.3862, 0.7881], ["Sb", "4a", 0, 0.3135, 0.4712], ["S", "4a", 0, 0.0019, 0.1927], ["S", "4a", 0, 0.137, 0.4741], ["S", "4a", 0, 0.1975, 0.1331], ["S", "4a", 0, 0.2065, 0.8199], ["S", "4a", 0, 0.4558, 0.4307]], "relaxed_in": "r²SCAN", "starting_structure": "a calculated one from the Alexandria database"}, "values": {"filled_shells": {"Cu 3d": {"electrons_per_atom": 9.7, "centre_eV": -1.57, "lower_mark_eV": -3.4, "upper_mark_eV": -0.4}, "Ac 6d": {"electrons_per_atom": 1.8, "centre_eV": null, "lower_mark_eV": null, "upper_mark_eV": -1.4}, "Ac 5f": {"electrons_per_atom": 0.4, "centre_eV": -2.78, "lower_mark_eV": -5.4, "upper_mark_eV": -0.7}, "Sb 5s": {"electrons_per_atom": 1.9, "centre_eV": -8.3, "lower_mark_eV": -13.4, "upper_mark_eV": -1.1}, "Sb 5p": {"electrons_per_atom": 2.3, "centre_eV": null, "lower_mark_eV": null, "upper_mark_eV": -2.1}, "S 3p": {"electrons_per_atom": 4.7, "centre_eV": -3.06, "lower_mark_eV": -5.2, "upper_mark_eV": -1.0}}, "shares_within_0.3_eV_of_the_valence_band_top_percent": {"S 3p": 45, "Cu 3d": 41, "Ac 6d": 3, "Sb 5s": 3, "Ac 5f": 2, "Sb 5p": 2, "the rest": 3}, "shares_within_0.3_eV_of_the_conduction_band_bottom_percent": {"Ac 6d": 40, "Sb 5p": 27, "S 3p": 16, "Ac 5f": 3, "Cu 3d": 2, "the rest": 13}, "shares_of_the_highest_filled_state_percent": {"S 3p": 48, "Cu 3d": 35, "Sb 5s": 6, "Ac 5f": 3, "Sb 5p": 3, "Ac 6d": 2, "the rest": 3}, "shares_of_the_lowest_empty_state_percent": {"Ac 6d": 48, "Sb 5p": 26, "S 3p": 9, "Ac 5f": 2, "Cu 3d": 1, "the rest": 14}}, "ground_state": {"method": "r²SCAN", "program": "our DFT code", "energy_above_hull_meV_per_atom": 22, "magnetic_order": "none"}, "notes_on_the_results": {"notes": ["Part of Ac 6d lies far down, among the s bands, which pull its lower mark down to −13.1 eV, and can pull its centre too, which comes out at −4.95 eV, so neither is given as a value.", "Part of Sb 5p lies far down, among the s bands, which pull its lower mark down to −12.0 eV, and can pull its centre too, which comes out at −5.04 eV, so neither is given as a value."]}, "run_times": {"this_property": ["Our DFT code, r²SCAN single point with density of states (18 atoms, 192 k-points, 980-point k-mesh for the density of states): 5.6 min on 16 vCPUs (Intel Xeon)."]}}